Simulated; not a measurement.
{"formula": "La3CoBi", "space_group": "Cmmm", "property": "Bader charges", "method": {"name": "r²SCAN+rVV10, with Bader's analysis of the density", "program": "our DFT code", "known_error": "In our tests on over 100 crystals, our DFT code's and VASP's mean charges of an element differed by 0.01 e in the median, and by about 0.3 e at most, in perchlorates, where our DFT code's match a calculation with all the electrons."}, "notes": ["Sites are numbered by element in the order of the structure's list, and are given only where an element's atoms differ by 0.05 e or more.", "A Bader charge is not an oxidation state: in a salt it's usually smaller, and in an alloy it also counts how the atoms share the space.", "Our own script averages the atoms' charges, and gives any maximum of the density on a bond between two like atoms of a non-metal or metalloid to those atoms.", "Electrons between the atoms, as in an electride, count as an atom's unless the density has a maximum there.", "The values leave out spin–orbit coupling.", "The remaining notes are on the crystal's structure and ground state.", "r²SCAN puts the magnetic metals Cr, Fe and Co too low in energy beside many of their compounds, so one that has been made can seem unstable, most of all where that element is among its competing phases."], "caution": "The crystal's structure or ground state is in some doubt; see the notes after the results.", "values": {"mean_charges_e": {"La": 1.01, "Co": -1.38, "Bi": -1.65}, "charges_of_unlike_sites_e": {"La1": 1.21, "La2": 1.04, "La3": 0.78}, "mean_basin_volumes_Å3": {"La": 26.2, "Co": 21.2, "Bi": 45.5}}, "structure": {"cell": {"a": 7.817, "b": 15.19, "c": 4.897}, "sites": [["La", "4e", 0.25, 0.25, 0], ["La", "4g", 0.1974, 0, 0], ["La", "4j", 0, 0.379, 0.5], ["Co", "4i", 0, 0.4032, 0], ["Bi", "4j", 0, 0.1442, 0.5]], "relaxed_in": "r²SCAN+rVV10", "starting_structure": "a calculated one from the Alexandria database"}, "ground_state": {"method": "r²SCAN+rVV10", "program": "our DFT code", "energy_above_hull_meV_per_atom": 64, "magnetic_order": "ferromagnetic", "kind_of_order_is_decided_in_this_method": false}, "notes_on_the_results": {"notes": ["The remaining notes are on the crystal's structure and ground state.", "Another structure of this formula, one built by analogy with a form of La₃CoSb, in space group Pnma, lies 63 meV per atom below the crystal.", "The magnetic order is undecided, since a rougher run with opposed spins, which are slight within the atomic spheres, ended near or below parallel spins and wasn't followed up. DFT often gives a metal weak moments that the real one lacks, so this one's may not be real."]}, "run_times": {"this_property": ["Our DFT code, r²SCAN+rVV10 single point with Bader charges (10 atoms, 320 k-points, spin-polarised): 44 s on 16 vCPUs (AMD EPYC)."]}}